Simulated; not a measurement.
{"formula": "Cu4TiS4", "space_group": "I-42m", "property": "vacancy", "of": {"defect": "Cu vacancy", "site": ["Cu", "4e", 0, 0, 0.2585], "charge": 0}, "method": {"name": "r²SCAN supercell, relaxed in a fixed cell", "program": "dft", "known_error": "In 25 pure metals the vacancy's energy was 0.3 eV from the measured one on average and up to 1.1 eV off, and five vacancies other than O's in compounds with a gap were 0.2 to 1.1 eV too low; no alloy or metallic compound was checked, and of magnetic compounds only two oxides, whose O vacancies were 0.3 and 0.9 eV too high."}, "notes": ["It is in a supercell of 72 atoms that repeats every 10.8 Å.", "In the compound the chemical potential of Cu is at most its element's, and wherever it is lower, the vacancy costs less by as much.", "This functional tends to spread holes that may really be localised, with a distortion and a deep level, and no starting structure was made to localise a single one.", "Only the neutral defect was calculated, though in a crystal with a gap a charged one may cost less.", "An element's sites are numbered in the order in which the structure lists them.", "The remaining notes are on the crystal's structure and ground state.", "r²SCAN puts Cu's and Ag's filled d levels too high, so such a compound's gap is typically 0.6 to 1.1 eV too narrow, and can close."], "structure": {"cell": {"a": 5.414, "c": 10.552}, "sites": [["Cu", "4c", 0, 0.5, 0], ["Cu", "4e", 0, 0, 0.2585], ["Ti", "2a", 0, 0, 0], ["S", "8i", 0.2442, 0.2442, 0.1253]], "relaxed_in": "r²SCAN", "starting_structure": "a calculated one from the Materials Project"}, "values": {"formation_energy_with_its_atom_put_in_its_element_eV": 0.68, "the_same_with_no_atom_moved_eV": 0.8, "element_as": "fcc Cu (space group Fm-3m)", "change_of_net_moment_muB": null}, "ground_state": {"method": "r²SCAN", "program": "dft", "energy_above_hull_meV_per_atom": 0, "magnetic_order": "none"}, "notes_on_the_results": {"notes": ["Of the sites that DFT relaxed, the cheapest is Cu2.", "Relaxing moves the nearest atoms: 4 S by 0.08 Å outwards on average; 1 Ti by 0.12 Å inwards.", "It has no moment in this cell, where both spins share an odd number of electrons equally, though a lone vacancy would have at least one unpaired. The crystal's gap in r²SCAN is 1.60 eV, and the vacancy leaves 1.0 holes in the valence band or near it.", "A learned potential (PET-OMat) gave DFT its first guesses, and found no other low minimum by pushing the atoms around this vacancy. Also relaxed: Cu1, 0.26 eV higher (its largest move is Ti's 0.10 Å)."]}, "run_times": {"this_property": ["The learned potential PET-OMat, relaxations of a supercell with a vacancy (71 atoms, 2 defect positions): 41 s on 16 vCPUs (AMD EPYC).", "r²SCAN relaxation in a fixed cell, 3 runs (9 k-points): from 34 s (71 atoms, 4 steps) to 42 s (72 atoms, 5 steps) on 16 vCPUs (AMD EPYC), summing to 1.9 min.", "r²SCAN single point, 7 runs (71 atoms): from 24 s (9 k-points) to 72 s (9 k-points, spin-polarised) on 16 vCPUs (AMD EPYC), summing to 5.5 min.", "r²SCAN single point, 2 runs (9 atoms): 6 s (72 k-points) and 7 s (128 k-points) on 4 vCPUs (AMD EPYC).", "Together these used 2.1 vCPU-hours.", "Its runs, timed or not, include those on the perfect crystal, but not any shared ones behind its element's energy."]}}